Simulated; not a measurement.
{"formula": "Tl3La3ZrS8", "space_group": "R-3m", "property": "effective masses", "method": {"name": "r²SCAN+rVV10 without spin–orbit coupling or phonons, as the bare bands' conductivity masses, averaged over each edge's carriers at 300 K", "program": "The DFT code and BoltzTraP2 26.3.1", "known_error": "In our tests against HSE06 with spin–orbit coupling, r²SCAN's mean masses were 8% off for the electrons of 12 semiconductors and 13% off for the holes of nine, which were mostly too light."}, "notes": ["A carrier's mass is the harmonic mean over directions.", "The distance to the next band is the least at one k-point, among the states within 0.1 eV of the edge.", "Spin–orbit coupling on its heavy atoms can change the masses markedly.", "Coordinates of k are in the reciprocal axes of the conventional cell.", "The remaining notes are on the crystal's structure and ground state.", "The gap in r²SCAN+rVV10 is typically 20 to 30% too narrow, by our tests."], "structure": {"cell": {"a": 8.273, "c": 22.229}, "sites": [["Tl", "9d", 0.5, 0, 0.5], ["La", "9e", 0.5, 0, 0], ["Zr", "3a", 0, 0, 0], ["S", "6c", 0, 0, 0.2633], ["S", "18h", 0.1513, 0.8487, 0.0653]], "relaxed_in": "r²SCAN+rVV10", "starting_structure": "a calculated one from the Alexandria database"}, "values": {"electron_mass_mₑ": 0.9, "electron_masses_by_direction_mₑ": {"in the ab plane": 0.63, "along c": 6.3}, "electron_density_of_states_mass_mₑ": 1.1, "effective_density_of_conduction_states_at_300_K_per_cm3": 3e+19, "conduction_bottom_at": "zone-boundary point k = (0, 0, 1.5)", "distance_to_the_next_conduction_band_eV": 0.4, "hole_mass_mₑ": 0.53, "hole_masses_by_direction_mₑ": {"in the ab plane": 0.87, "along c": 0.3}, "hole_density_of_states_mass_mₑ": 0.58, "effective_density_of_valence_states_at_300_K_per_cm3": 1.1e+19, "valence_top_at": "zone-boundary point k = (0, 0, 1.5)", "distance_to_the_next_valence_band_eV": 0.28}, "ground_state": {"method": "r²SCAN+rVV10", "program": "dft", "energy_above_hull_meV_per_atom": 63, "magnetic_order": "none"}, "run_times": {"this_property": ["r²SCAN+rVV10 single point with band energies, 6 runs (15 atoms, 25 k-points): from 6 s (bands at 19 k-points) to 41 s (bands at 320 k-points) on 16 vCPUs, summing to 2.0 min.", "BoltzTraP2, band interpolation and Boltzmann transport (15 atoms, 6 bands, 275 irreducible k-points): 6 s on 4 vCPUs (AMD EPYC).", "Together these used 33 vCPU-minutes."]}}